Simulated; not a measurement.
{"formula": "V2WTe6", "space_group": "C2/m", "property": "relaxed structure and formation energy", "method": {"name": "r²SCAN+rVV10", "program": "dft", "known_error": "On layered crystals in our tests, it missed measured formation enthalpies by 0.08 eV per atom and volumes by 1.9% on average. Its competing phases and elements may have used any of our builds. Put on one zero, their energies agreed within 0.13 meV per atom in nine of ten, but about one magnetic run in fifty ended in another state."}, "notes": ["The values with spin–orbit coupling rest on a further run, with no atom moved and the spins started along c. All the others leave it out.", "The hull is built from a list of measured and predicted phases of these elements, in the same method. Most of those were relaxed by a learned potential and then loosely by DFT, which in a few left the potential's cell as it was.", "In our tests the cohesive energies of 22 transition metals missed by 0.4 eV per atom on average, and a compound carries its elements' errors in proportion.", "A label such as Te1 counts that element's sites, in the structure's order.", "The formation energy is relative to bcc V, bcc W and trigonal Te.", "Our list of phases has no other structure of this formula, so none was compared.", "r²SCAN+rVV10 can give a metal moments that are too large, or that the real one lacks, and can choose the wrong order."], "caution": "Some of these results are doubtful; see the notes after them.", "values": {"formation_energy_eV_per_atom": -0.271, "energy_above_hull_meV_per_atom": 131, "cohesive_energy_eV_per_atom": 3.97, "band_gap_eV": 0.0, "states_at_fermi_level_per_eV_per_atom": 0.16, "unenhanced_sommerfeld_coefficient_mJ_per_K2_per_mol_of_atoms": 0.37, "density_g_per_cm3": 7.45, "volume_Å3_per_atom": 26.03, "magnetic_order": "antiferromagnetic", "kind_of_order_is_decided_in_this_method": true, "net_moment_μB_per_formula_unit": 0.0, "formation_energy_with_spin_orbit_eV_per_atom": -0.263, "band_gap_with_spin_orbit_eV": 0.0, "states_at_fermi_level_with_spin_orbit_per_eV_per_atom": 0.17, "dimensions_of_bonding": 2, "is_polar": false, "nearest_neighbours_Å": {"V–Te": 2.62, "W–Te": 2.75}, "neighbours": {"V": "6 Te at 2.62 to 2.80 Å and 2 W at 3.38 Å [VTe₆ octahedron, angles 82 to 105°]", "W": "6 Te at 2.75 Å and 4 V at 3.38 Å [WTe₆ octahedron, angles 80 to 100°]", "Te1": "2 V at 2.67 Å and 1 W at 2.75 Å", "Te2": "3 V (2 at 2.73 and 1 at 2.80 Å)", "Te3": "1 V at 2.62 Å and 2 W at 2.75 Å"}, "shortest_distances_of_other_pairs_Å": {"V–V": 3.59, "W–W": 3.59}, "lowest_mixture_of_other_formulas": [{"formula": "VTe2", "space_group": "Pa-3", "share_of_atoms": 0.667, "formation_energy_eV_per_atom": -0.547, "structure_is_by_analogy": true}, {"formula": "WTe2", "space_group": "Pmn2_1", "share_of_atoms": 0.333, "formation_energy_eV_per_atom": -0.115, "structure_is_from": "the Materials Project"}], "energy_above_that_mixture_meV_per_atom": 131}, "structure": {"cell": {"a": 17.418, "b": 3.586, "c": 8.135, "beta": 112.78}, "sites": [["V", "4i", 0.3459, 0, 0.6939], ["W", "2a", 0, 0, 0], ["Te", "4i", 0.1681, 0, 0.0767], ["Te", "4i", 0.1719, 0, 0.5712], ["Te", "4i", 0.4956, 0, 0.2522]], "relaxed_in": "r²SCAN+rVV10", "before_relaxation": {"source": "a guess, made by putting other elements into a known structure and scaling its cell", "space_group": "C2/m", "cell": {"a": 17.739, "b": 3.57, "c": 8.182, "beta": 113.97}, "sites": [["V", "4i", 0.3569, 0, 0.7253], ["W", "2a", 0, 0, 0], ["Te", "4i", 0.1659, 0, 0.0546], ["Te", "4i", 0.179, 0, 0.5554], ["Te", "4i", 0.4917, 0, 0.2476]]}}, "notes_on_the_results": {"notes": ["DFT reaches this structure both by itself and after a learned potential has taken the relaxation's first steps. No distortion of lower symmetry was looked for, except any that an order of spins or orbitals brings, so the crystal may be unstable against one.", "The states at the Fermi level are averaged over about 0.1 eV. Its bands overlap so little that this average may be what gives it most of them, so they and the Sommerfeld coefficient are only rough.", "Through its 6 Te, V shares edges with 4 V and 2 W. Through its 6 Te, W shares edges with 4 V and 2 W.", "The strongest bonds, judged by their lengths, form layers, and the shortest contact between those is Te–Te at 3.96 Å.", "It has no gap, as the valence and conduction bands overlap, by at least 0.06 eV.", "With spin–orbit coupling any gap is at most 0.04 eV.", "Its bands, in r²SCAN+rVV10, touch or overlap only slightly, and that functional can close a real gap."]}, "run_times": {"relaxation_and_ground_state": ["The learned potential PET-OMat, first guess at the structure, which DFT may not use (9 atoms): 9 s on 4 vCPUs (AMD EPYC).", "r²SCAN+rVV10 single point (9 atoms, 40 k-points, spin-polarised): 18 s on 4 vCPUs (AMD EPYC).", "r²SCAN+rVV10 single point, 25 runs (light settings): from 7 s (9 atoms, 192 k-points) to 44 s (18 atoms, 96 k-points, spin-polarised) on 16 vCPUs (AMD EPYC), summing to 7.5 min.", "r²SCAN+rVV10 relaxation, 7 runs (9 atoms, spin-polarised): from 25 s (64 k-points, 11 steps) to 68 s (180 k-points, 13 steps) on 16 vCPUs (AMD EPYC), summing to 5.3 min.", "r²SCAN+rVV10 single point (9 atoms, 40 k-points, spin-polarised): 67 s on 4 vCPUs (AMD EPYC).", "r²SCAN+rVV10 single point with band energies, 3 runs (9 atoms, 405 k-points, spin-polarised): from 33 s (bands at 30 k-points) to 61 s (bands at 241 k-points) on 16 vCPUs (AMD EPYC), summing to 2.1 min.", "r²SCAN+rVV10 single point with density of states (9 atoms, 80 k-points, 640-point k-mesh for the density of states, spin-polarised): 68 s on 16 vCPUs (AMD EPYC).", "r²SCAN+rVV10+SOC single point with density of states (9 atoms, 80 k-points, 640-point k-mesh for the density of states): 5.2 min on 16 vCPUs (AMD EPYC).", "r²SCAN+rVV10+SOC single point with band energies (9 atoms, 80 k-points, bands at 14 k-points): 61 s on 16 vCPUs (AMD EPYC).", "Together these used 6.1 vCPU-hours."]}}